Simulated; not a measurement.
{"formula": "LaRhSi2", "space_group": "Cmcm", "property": "pair of antisites", "of": {"defect": "Rh and Si on each other's sites", "charge": 0}, "method": {"name": "r²SCAN supercell, relaxed in a fixed cell", "program": "dft", "known_error": "It wasn't checked against measurement; in our tests larger cells changed it by up to 0.52 eV, and may change it by more where the two atoms aren't neighbours or leave their sites."}, "notes": ["Two nearby atoms of unlike elements, from among La, Rh and Si, were exchanged in a supercell of 48 atoms that repeats every 9.6 Å, and all atoms were relaxed in the fixed cell.", "An element's sites are numbered in the order in which the structure lists them."], "structure": {"cell": {"a": 4.339, "b": 16.95, "c": 4.205}, "sites": [["La", "4c", 0, 0.1058, 0.25], ["Rh", "4c", 0, 0.3192, 0.25], ["Si", "4c", 0, 0.4598, 0.25], ["Si", "4c", 0, 0.7505, 0.25]], "relaxed_in": "r²SCAN", "starting_structure": "a calculated one from the Open Quantum Materials Database"}, "values": {"energy_to_exchange_two_nearby_atoms_eV": 0.3}, "ground_state": {"method": "r²SCAN", "program": "dft", "energy_above_hull_meV_per_atom": 5, "magnetic_order": "none"}, "notes_on_the_results": {"notes": ["The cheapest pair that stays exchanged is Rh–Si1 (2.38 Å), whose exchange takes 0.30 eV.", "The mean distance to the atoms that were nearest to each site goes from 2.43 to 2.52 Å with Si on Rh's site (1 Rh and 4 Si, which end at 2.38 to 2.62 Å) and from 2.46 to 2.42 Å with Rh on Si1's site (3 Si).", "A learned potential (PET-OMat) gave DFT its first guesses, and found no other low minimum by pushing the atoms around this pair, leaving aside any in which it goes back. Also relaxed: La–Si2 (5.33 Å) from a pushed guess, 4.91 eV higher; another La–Si2 (5.33 Å), 4.94 eV higher; La–Si2 (5.33 Å) from its first guess, 4.97 eV higher; La–Si2 (5.40 Å) from its first guess, 5.16 eV higher; La–Si2 (5.40 Å) from a pushed guess, 5.21 eV higher; La–Si1 (5.34 Å), 5.42 eV higher. Part of that comparison is only on the relaxation's coarser k-points. La–Rh (3.28 Å), La–Si1 (3.22 Å), La–Si2 (3.22 Å), La–Si1 (3.29 Å) and La–Si2 (3.28 Å) don't count, since on relaxing one of the two atoms goes back to its own site. Further pairs were relaxed only with that potential, which puts Rh–Si2 (2.41 Å), Rh–Si2 (2.46 Å), La–Rh (3.62 Å) and another La–Si1 (5.34 Å) higher, though it can misrank them."]}, "run_times": {"this_property": ["The learned potential PET-OMat, relaxations of a supercell with an antisite pair, 2 runs (48 atoms): 34 s (9 defect positions) and 91 s (5 defect positions) on 16 vCPUs (AMD EPYC).", "r²SCAN relaxation in a fixed cell, 15 runs (48 atoms, 3×3×3 k-mesh): from 47 s (4 steps) to 4.4 min (31 steps) on 16 vCPUs (AMD EPYC), summing to 27 min.", "r²SCAN single point, 31 runs: from 19 s (8 atoms, 1,080 k-points) to 4.1 min (48 atoms, 180 k-points) on 16 vCPUs, summing to 50 min.", "r²SCAN single point (8 atoms, 162 k-points): 13 s on 4 vCPUs (AMD EPYC).", "Together these used 21 vCPU-hours.", "Its runs, timed or not, include those on the perfect crystal."]}}